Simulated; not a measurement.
{"material": "amorphous Ca₀.₅Si₀.₅O₀.₉₁N₀.₃₉ on GaN", "family": "amorphous insulators on GaN and silicon carbide", "design": {"channel": "GaN", "host": "Si", "guest": "Ca", "share": 0.5, "nitrogen": 0.3}, "what": "one cell of amorphous Ca₀.₅Si₀.₅O₀.₉₁N₀.₃₉", "formula": "Ca26N20O48Si26", "method": "Quenched from the melt with the learned potential PET-MAD, which also gave the vibrations, and relaxed with its cell in r²SCAN (our DFT code). The gap with vibrations is from one snapshot, so its difference from the gap at rest is noisy. A gap is at Γ. It passes over one filled level for every 20 anions, and up to as many empty ones that are spread over fewer than ten atoms. The optical permittivity is from r²SCAN in VASP.", "check_against_measurements": {"summary": "Barriers for holes were compared with 18 photoemission values from three groups, mostly of simple oxides on GaN. A change of insulator within one group's values was 0.63 eV off, against 1.03 eV for predicting no change, but among the metal oxides alone it was hardly better than predicting no change. Barriers for electrons failed the same check (1.6 eV off, no better than no change), and oxynitrides, the interface's own dipole and the other properties are unchecked.", "properties": {"barrier for holes": {"bar": "missed, with an error in a change of 0.63 eV, where 0.5 was allowed and predicting no change gives 1.03", "least_change_taken_as_resolved": "0.65 eV"}}, "failed": {"barrier for electrons": "an error in a change of 1.63 eV, against a bar of 0.50 and 1.60 for predicting no change"}}, "known_limit": "Against 12 measured cases on GaN and SiC, ten of this method's conduction edges were within about 0.8 eV, as often high as low. MgO's was about 3 eV too low, and that of an oxide of Al and Ti 1.5 eV too high. So a change in the barrier for electrons between insulators was no better than predicting none.", "caveats": ["By our own rule, a cell is partly crystallised if its cations' strongest Bragg peak is over half a perfect crystal's. Glassy ones have 0.15 to 0.4 of it, and some lie between.", "The hybrid's gaps of these glasses can miss those of real films by about 2 eV either way. Silica's is 9.9 eV against a measured 8.9 (Afanas'ev and Stesmans, 2000), and MgO's barriers on GaN are 2.3 eV for holes and 0.1 for electrons, against a measured 1.2 and 2.8 (Supardan and colleagues, 2019)."], "quench_ps": 14.4, "partly_crystallised": false, "density_g_cm3": 2.833, "optical_permittivity_zz": 3.108, "gap_ev": {"r2scan": 3.556, "hse06": 4.399, "dielectric_dependent_pbe0": 5.715, "dielectric_dependent_pbe0_with_vibrations": 5.319}, "cations": {"Ca": {"anions_around": 6.115, "median_bond_angstrom": 2.447}, "Si": {"anions_around": 4.0, "median_bond_angstrom": 1.677}}, "largest_force_left_ev_angstrom": 0.047, "structure_from_learned_potential": {"lattice_angstrom": [[11.835, 0.0, 0.0], [0.0, 11.835, 0.0], [0.0, 0.0, 11.835]], "sites_fractional": [["O", 0.7258, 0.7118, 0.9542], ["Ca", 0.5789, 0.9507, 0.6167], ["O", 0.1426, 0.1352, 0.921], ["O", 0.8322, 0.1125, 0.52], ["Ca", 0.6922, 0.6977, 0.1329], ["O", 0.4002, 0.3364, 0.7924], ["Ca", 0.311, 0.2322, 0.9639], ["Si", 0.2589, 0.705, 0.7845], ["O", 0.2728, 0.0665, 0.0757], ["Ca", 0.129, 0.9193, 0.6344], ["Si", 0.6178, 0.3982, 0.5962], ["O", 0.148, 0.8785, 0.2895], ["N", 0.477, 0.8136, 0.52], ["Si", 0.9349, 0.043, 0.4532], ["O", 0.3353, 0.7291, 0.8982], ["N", 0.9521, 0.4344, 0.8446], ["N", 0.936, 0.3876, 0.0811], ["O", 0.0403, 0.6166, 0.5372], ["Si", 0.4156, 0.7865, 0.2292], ["Ca", 0.5473, 0.2106, 0.7948], ["O", 0.2107, 0.0956, 0.7085], ["O", 0.9666, 0.933, 0.5323], ["O", 0.6828, 0.52, 0.5894], ["O", 0.6073, 0.7652, 0.738], ["O", 0.3283, 0.6838, 0.2505], ["Ca", 0.9897, 0.9394, 0.1983], ["Si", 0.5771, 0.463, 0.0656], ["Si", 0.9817, 0.479, 0.9796], ["Ca", 0.6404, 0.2337, 0.0987], ["Ca", 0.3408, 0.6225, 0.0702], ["O", 0.6559, 0.3159, 0.4914], ["Si", 0.349, 0.8191, 0.5828], ["N", 0.9511, 0.4104, 0.4368], ["Ca", 0.9871, 0.2623, 0.2524], ["Si", 0.818, 0.4167, 0.1565], ["O", 0.2218, 0.564, 0.7898], ["N", 0.1328, 0.7773, 0.788], ["Ca", 0.9275, 0.1947, 0.9817], ["N", 0.1321, 0.9088, 0.0003], ["Si", 0.0476, 0.478, 0.5121], ["O", 0.171, 0.2744, 0.3097], ["N", 0.0039, 0.2143, 0.7578], ["O", 0.3513, 0.9272, 0.6838], ["Si", 0.7408, 0.7911, 0.7341], ["N", 0.8389, 0.6864, 0.7616], ["Si", 0.4402, 0.3319, 0.2406], ["O", 0.3751, 0.2726, 0.1393], ["Ca", 0.8571, 0.0182, 0.6878], ["N", 0.3295, 0.7027, 0.6609], ["Ca", 0.3421, 0.9201, 0.9675], ["Ca", 0.0299, 0.6015, 0.7341], ["O", 0.6947, 0.8927, 0.1473], ["O", 0.7599, 0.8559, 0.6137], ["O", 0.7731, 0.8957, 0.8263], ["N", 0.0428, 0.1363, 0.4433], ["Si", 0.0435, 0.3536, 0.7684], ["Ca", 0.4538, 0.246, 0.4971], ["O", 0.1801, 0.4791, 0.44], ["O", 0.5446, 0.775, 0.2963], ["O", 0.5983, 0.9708, 0.4102], ["O", 0.833, 0.6916, 0.385], ["O", 0.9081, 0.6015, 0.9829], ["Ca", 0.388, 0.0923, 0.2203], ["Si", 0.5023, 0.8727, 0.3947], ["O", 0.6575, 0.3403, 0.7146], ["N", 0.242, 0.8511, 0.4921], ["O", 0.8249, 0.544, 0.2293], ["Si", 0.4569, 0.4331, 0.871], ["Si", 0.9034, 0.6551, 0.2718], ["O", 0.4317, 0.8032, 0.0958], ["Ca", 0.9028, 0.7482, 0.5458], ["Ca", 0.7404, 0.4899, 0.7971], ["Ca", 0.7029, 0.1763, 0.3715], ["N", 0.0241, 0.9842, 0.7946], ["O", 0.8799, 0.7598, 0.1843], ["O", 0.3857, 0.0819, 0.8498], ["O", 0.4806, 0.4193, 0.5831], ["Si", 0.0641, 0.8711, 0.8777], ["O", 0.7157, 0.4624, 0.068], ["O", 0.2541, 0.0659, 0.3786], ["Ca", 0.178, 0.6785, 0.3841], ["Si", 0.2067, 0.4819, 0.9015], ["O", 0.6606, 0.0598, 0.7588], ["Ca", 0.5353, 0.7219, 0.9075], ["Si", 0.6896, 0.9957, 0.8755], ["O", 0.0367, 0.6352, 0.2657], ["N", 0.2585, 0.2678, 0.4968], ["O", 0.1715, 0.3599, 0.8422], ["Si", 0.6416, 0.9879, 0.0691], ["O", 0.554, 0.0691, 0.1326], ["N", 0.5446, 0.3675, 0.9639], ["N", 0.0336, 0.1066, 0.118], ["O", 0.4431, 0.1206, 0.6399], ["N", 0.0729, 0.4165, 0.6428], ["O", 0.5847, 0.9293, 0.947], ["O", 0.5383, 0.4164, 0.1919], ["N", 0.1198, 0.5315, 0.9992], ["Ca", 0.0559, 0.708, 0.0812], ["Ca", 0.746, 0.8681, 0.3265], ["Ca", 0.5146, 0.6285, 0.6281], ["Si", 0.0936, 0.1092, 0.7932], ["N", 0.7776, 0.3064, 0.2369], ["O", 0.9511, 0.8014, 0.9341], ["O", 0.3373, 0.4673, 0.9499], ["O", 0.8747, 0.0052, 0.3349], ["N", 0.7316, 0.0773, 0.9869], ["N", 0.3841, 0.9049, 0.3106], ["O", 0.3565, 0.4052, 0.325], ["Ca", 0.9425, 0.2667, 0.5631], ["Ca", 0.2825, 0.405, 0.6528], ["O", 0.5333, 0.5917, 0.0588], ["Si", 0.1752, 0.1746, 0.4192], ["Ca", 0.7729, 0.4624, 0.4071], ["Si", 0.1386, 0.051, 0.0414], ["Si", 0.2481, 0.923, 0.3692], ["Si", 0.348, 0.0621, 0.7199], ["Si", 0.853, 0.7064, 0.9068], ["Si", 0.2416, 0.365, 0.3909], ["O", 0.5133, 0.5432, 0.8124], ["O", 0.502, 0.2315, 0.3131]]}, "structure_after_r2scan": {"lattice_angstrom": [[11.715, -0.13, 0.041], [-0.13, 11.625, -0.042], [0.041, -0.042, 12.143]], "sites_fractional": [["O", 0.7245, 0.7096, 0.9501], ["Ca", 0.5921, 0.9589, 0.6108], ["O", 0.1389, 0.1391, 0.9228], ["O", 0.8272, 0.1061, 0.524], ["Ca", 0.6983, 0.6889, 0.1239], ["O", 0.3987, 0.335, 0.7929], ["Ca", 0.3169, 0.2353, 0.969], ["Si", 0.2635, 0.7065, 0.7849], ["O", 0.2745, 0.0706, 0.0707], ["Ca", 0.1316, 0.9155, 0.6391], ["Si", 0.6213, 0.3981, 0.5928], ["O", 0.1489, 0.8759, 0.2973], ["N", 0.4808, 0.8192, 0.5211], ["Si", 0.9321, 0.0394, 0.4581], ["O", 0.3382, 0.7309, 0.8976], ["N", 0.9491, 0.4341, 0.842], ["N", 0.9333, 0.3842, 0.0747], ["O", 0.0399, 0.6214, 0.54], ["Si", 0.4153, 0.7873, 0.2331], ["Ca", 0.5497, 0.2127, 0.7935], ["O", 0.2136, 0.1031, 0.7134], ["O", 0.9707, 0.9324, 0.5361], ["O", 0.6867, 0.5236, 0.584], ["O", 0.6082, 0.7644, 0.7392], ["O", 0.3282, 0.6797, 0.2511], ["Ca", 0.9952, 0.9409, 0.2089], ["Si", 0.5725, 0.4594, 0.065], ["Si", 0.9785, 0.4772, 0.9747], ["Ca", 0.6369, 0.2319, 0.1012], ["Ca", 0.3372, 0.6247, 0.071], ["O", 0.6561, 0.3141, 0.4892], ["Si", 0.3512, 0.8201, 0.5842], ["N", 0.9489, 0.4134, 0.4387], ["Ca", 0.9892, 0.2625, 0.2511], ["Si", 0.8173, 0.4122, 0.1531], ["O", 0.2234, 0.5635, 0.7885], ["N", 0.1364, 0.7763, 0.7895], ["Ca", 0.928, 0.1899, 0.9846], ["N", 0.1354, 0.9074, 0.998], ["Si", 0.0468, 0.4809, 0.5145], ["O", 0.1715, 0.2781, 0.3164], ["N", 0.0009, 0.21, 0.7543], ["O", 0.3454, 0.9297, 0.6818], ["Si", 0.7432, 0.7919, 0.7362], ["N", 0.8399, 0.6858, 0.7626], ["Si", 0.4379, 0.3341, 0.2446], ["O", 0.3668, 0.2772, 0.1467], ["Ca", 0.8639, 0.0243, 0.694], ["N", 0.3341, 0.7033, 0.6635], ["Ca", 0.3498, 0.923, 0.9698], ["Ca", 0.0306, 0.6039, 0.7317], ["O", 0.6907, 0.8879, 0.1407], ["O", 0.764, 0.8574, 0.6196], ["O", 0.7756, 0.8972, 0.8281], ["N", 0.0373, 0.1395, 0.442], ["Si", 0.0394, 0.3527, 0.7655], ["Ca", 0.4537, 0.2428, 0.4948], ["O", 0.181, 0.4844, 0.4449], ["O", 0.5443, 0.7764, 0.2996], ["O", 0.6027, 0.9763, 0.4075], ["O", 0.8333, 0.6882, 0.3793], ["O", 0.9038, 0.5997, 0.9813], ["Ca", 0.3812, 0.0914, 0.219], ["Si", 0.5029, 0.8758, 0.3967], ["O", 0.6625, 0.3408, 0.7077], ["N", 0.2434, 0.849, 0.4952], ["O", 0.8254, 0.5414, 0.2237], ["Si", 0.4558, 0.4322, 0.8717], ["Si", 0.9047, 0.6542, 0.2682], ["O", 0.4276, 0.8072, 0.1028], ["Ca", 0.8963, 0.746, 0.5403], ["Ca", 0.7379, 0.4938, 0.7934], ["Ca", 0.703, 0.1702, 0.371], ["N", 0.0275, 0.9818, 0.7965], ["O", 0.8808, 0.7612, 0.1843], ["O", 0.3893, 0.0821, 0.8485], ["O", 0.4826, 0.4177, 0.5846], ["Si", 0.0682, 0.87, 0.8774], ["O", 0.7125, 0.456, 0.0684], ["O", 0.2532, 0.0682, 0.3834], ["Ca", 0.177, 0.6794, 0.3811], ["Si", 0.2049, 0.4824, 0.8975], ["O", 0.663, 0.0608, 0.7629], ["Ca", 0.536, 0.7192, 0.9041], ["Si", 0.6894, 0.9956, 0.8765], ["O", 0.0387, 0.6353, 0.2595], ["N", 0.2574, 0.2714, 0.4994], ["O", 0.1675, 0.3595, 0.8369], ["Si", 0.6373, 0.9839, 0.0653], ["O", 0.5458, 0.0633, 0.1268], ["N", 0.5361, 0.362, 0.9657], ["N", 0.0355, 0.1058, 0.1187], ["O", 0.4468, 0.1243, 0.6423], ["N", 0.0687, 0.4172, 0.642], ["O", 0.5816, 0.9252, 0.9444], ["O", 0.5378, 0.4173, 0.1911], ["N", 0.1178, 0.5326, 0.9935], ["Ca", 0.0527, 0.7097, 0.0764], ["Ca", 0.7403, 0.8627, 0.3149], ["Ca", 0.517, 0.6295, 0.6277], ["Si", 0.0951, 0.1111, 0.7957], ["N", 0.778, 0.3015, 0.235], ["O", 0.9525, 0.8007, 0.9326], ["O", 0.3357, 0.4693, 0.9467], ["O", 0.8733, 0.9983, 0.3419], ["N", 0.7295, 0.077, 0.9877], ["N", 0.384, 0.9059, 0.316], ["O", 0.3613, 0.4095, 0.3331], ["Ca", 0.9351, 0.2689, 0.5621], ["Ca", 0.2832, 0.4026, 0.6561], ["O", 0.5311, 0.5901, 0.0558], ["Si", 0.1726, 0.1774, 0.4223], ["Ca", 0.7715, 0.4639, 0.4016], ["Si", 0.1388, 0.0513, 0.039], ["Si", 0.2488, 0.923, 0.3768], ["Si", 0.3502, 0.0648, 0.7218], ["Si", 0.8529, 0.7049, 0.9039], ["Si", 0.2436, 0.3699, 0.3972], ["O", 0.521, 0.54, 0.8135], ["O", 0.4993, 0.2306, 0.3113]]}, "run_times": ["r²SCAN and HSE06 on the channel's crystal in our DFT code (4 atoms): 11 s on 16 vCPUs (Intel Xeon).", "melt, quench and vibrations of the glass with PET-MAD, 6 runs (120 atoms): 1,123 to 2,894 s each on 4 vCPUs (AMD EPYC, Intel Xeon).", "r²SCAN relaxation of the glass in our DFT code, 6 runs (120 atoms): 176 to 477 s each on 16 vCPUs (Intel Xeon).", "levels of the glass in our DFT code, once with HSE06 and twice with dielectric-dependent PBE0, 6 runs (120 atoms): 323 to 515 s each on 16 vCPUs (Intel Xeon).", "melt and quench of the insulator on the channel with PET-MAD, 10 runs (300 atoms): 971 to 1,404 s each on 16 vCPUs (AMD EPYC, Intel Xeon).", "r²SCAN relaxation of the stack in our DFT code, 10 runs (390 atoms): 422 to 1,479 s each on 16 vCPUs (Intel Xeon)."]}